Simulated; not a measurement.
{"formula": "CuNiMnS4", "space_group": "Imma", "property": "Bader charges", "method": {"name": "r²SCAN, with Bader's analysis of the density", "program": "our DFT code", "known_error": "In our tests on over 100 crystals, our DFT code's and VASP's mean charges of an element differed by 0.01 e in the median, and by about 0.3 e at most, in perchlorates, where our DFT code's match a calculation with all the electrons."}, "notes": ["A Bader charge is not an oxidation state: in a salt it's usually smaller, and in an alloy it also counts how the atoms share the space.", "Our own script averages the atoms' charges, and gives any maximum of the density on a bond between two like atoms of a non-metal or metalloid to those atoms.", "Electrons between the atoms, as in an electride, count as an atom's unless the density has a maximum there.", "The remaining notes are on the crystal's structure and ground state.", "Without a U, r²SCAN can turn an insulating sulfide or selenide with moments into a metal, as r²SCAN did GaV₄S₈ in our tests, though most such metals had no gap in HSE06 either.", "r²SCAN can give a metal moments that are too large, or that the real one lacks, and can choose the wrong order."], "values": {"mean_charges_e": {"Cu": 0.62, "Ni": 0.8, "Mn": 1.32, "S": -0.68}, "mean_basin_volumes_Å3": {"Cu": 13.3, "Ni": 9.5, "Mn": 9.0, "S": 20.3}}, "structure": {"cell": {"a": 6.83, "b": 6.876, "c": 9.62}, "sites": [["Cu", "4e", 0, 0.25, 0.6225], ["Ni", "4a", 0, 0, 0], ["Mn", "4c", 0.25, 0.25, 0.25], ["S", "8h", 0, 0.0171, 0.2404], ["S", "8i", 0.2295, 0.25, 0.0094]], "relaxed_in": "r²SCAN", "starting_structure": "a calculated one from the Alexandria database"}, "ground_state": {"method": "r²SCAN", "program": "our DFT code", "energy_above_hull_meV_per_atom": 2, "magnetic_order": "ferrimagnetic"}, "run_times": {"this_property": ["Our DFT code, r²SCAN single point with Bader charges (14 atoms, 384 k-points, spin-polarised): 52 s on 16 vCPUs (AMD EPYC)."]}}